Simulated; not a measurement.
{"formula": "Li2BiPaO6", "space_group": "R-3", "property": "spin–orbit splittings at the band edges", "method": {"name": "r²SCAN with spin–orbit coupling", "program": "dft", "known_error": "In our tests on 11 semiconductors with no atom heavier than tellurium, r²SCAN's split-off energies were typically 5% under the measured ones (in Carrier and Wei, arXiv:cond-mat/0403409), while its gaps are usually too narrow, and its spin splittings have had only one test against measurement (Sakano et al., arXiv:1205.3005)."}, "notes": ["The bands, and so the gap, were made self-consistent with spin–orbit coupling, with no atom moved.", "The crystal has an inversion, which with time reversal keeps every level twofold, so no band's spins are split.", "Coordinates of k are in the reciprocal axes of the conventional cell.", "The remaining notes are on the crystal's structure and ground state.", "Few compounds of Pa have been made, so a missing competing phase is likelier than usual.", "Where empty 5f levels set the gap, that in r²SCAN can be far narrower than a hybrid functional's, and we haven't tested it against measurement."], "values": {"r²SCAN_gap_without_the_coupling_eV": 2.31, "r²SCAN_gap_with_the_coupling_eV": 2.25, "valence_top_at": "zone-boundary point k = (0.5, 0, 0.5)", "conduction_bottom_at": "zone-boundary point k = (0, 0.5, 1)", "valence_spin_splitting_meV": 0, "valence_spin_splitting_coefficient_α_eV_Å": 0, "conduction_spin_splitting_meV": 0, "conduction_spin_splitting_coefficient_α_eV_Å": 0}, "structure": {"cell": {"a": 5.338, "c": 15.204}, "sites": [["Li", "6c", 0, 0, 0.285], ["Bi", "3a", 0, 0, 0], ["Pa", "3b", 0, 0, 0.5], ["O", "18f", 0.0028, 0.3568, 0.2552]], "relaxed_in": "r²SCAN", "starting_structure": "a calculated one from the Alexandria database"}, "ground_state": {"method": "r²SCAN", "program": "dft", "energy_above_hull_meV_per_atom": 25, "magnetic_order": "none"}, "notes_on_the_results": {"notes": ["Without the coupling, neither edge is a threefold level that lies clear of the other bands, so no split-off energy is given."]}, "run_times": {"this_property": ["r²SCAN+SOC single point with band energies (10 atoms, 81 k-points, with a search for the band edges over many further k-points): 13 s on 16 vCPUs (Intel Xeon)."]}}